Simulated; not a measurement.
{"material": "amorphous SiO₂/largely crystalline HfO₂ with an oxide layer of Gd, at 10.9×10¹⁴ cations/cm²", "family": "thinner and thicker dipole layers between amorphous silica and largely crystalline hafnia", "design": {"dopant": "Gd", "codopant": null, "share": 50, "cations": 12}, "added_cations_1e14_per_cm2": {"Gd": 10.88}, "method": "Learned potentials made this structure. NEP89 quenched the two films, and PET-MAD relaxed them, and then, with every mass set to 25 u, melted the middle of the stack at 5000 K, held it at 3200 K for 4.5 ps, cooled it to 1400 K in 9 ps and then to 100 K, and relaxed it. r²SCAN in VASP at 420 eV (PAW, Γ point, dipole correction) then relaxed it for up to 12 steps, towards 0.12 eV/Å. Atoms tagged 0 stayed where the potentials put them, and those tagged 2 moved as one body. A threshold shift is the vacuum step of a blank, which is the same stack with a layer of HfO₂, less this stack's. The learned potential is poor for open 4f shells, so it melted Y in place of Gd, and only the DFT relaxation tells the two apart. There Gd is trivalent, with its 4f electrons held in the core, so their levels are left out of the gap. Our DFT code has no PAW file of Eu, Gd or Yb with 4f in the core, so VASP calculated these cells. The undoped ones are our DFT code's. The blank's layer has as many cations as this one. What HSE06 adds to the blank is taken from a blank with eight. No cell was tested for whether bonds still join the silica to the hafnia.", "check_against_measurements": "At this dose the method failed its check. With La, Al and Y, mean shifts from the blank were 0.37 V off, where predicting no shift gives 0.29, though the three came out in the measured order. From the stack with no layer, which wasn't the check's zero, they were 0.20 V off. The measured values were interpolated or scaled from other doses, and the other elements and quantities are unchecked at this one. Measured with Gd alone, in other stacks: about −0.35 V from a cap of unknown dose, though +0.11 V without the gate's silicon overlayer (Caraveo-Frescas et al., Applied Physics Letters, 2012).", "limits": "There is no silicon channel, gate metal or fixed charge, and the layer was put at the interface by hand. The potentials have no explicit long-range electrostatics. PET-MAD's energies favour large dipoles more than r²SCAN's do, so it probably exaggerates differences between layers. The slab's free faces can set its gap. The melt's height is fixed by an assumed volume for each oxide, which the added thickness mostly repeats.", "note": "This is one small glass. Its step scatters from glass to glass by 0.6 to 1.2 V, depending on the layer, so only the mean of many is a prediction. A state's shares are of its weight inside VASP's PAW spheres, and another division would give other shares.", "zero_of_the_shifts": "The blank only adds HfO₂ to HfO₂, which should shift nothing, yet its vacuum step lies 0.41 ± 0.05 V from that of the stack with no layer, for an unknown cause. So the zero of these shifts is unsure by about that much, and those from the blank were mostly more negative than the measured ones.", "threshold_shift_of_all_cells_V": {"mean": -0.701, "standard_error": 0.078, "cells": 128, "mean_from_the_stack_with_no_layer": -0.291}, "r2SCAN": {"vacuum_step_hafnia_less_silica_eV": -0.328, "slab_gap_eV": 3.967, "highest_filled_state_shares": {"O": 0.91, "Si": 0.0, "Hf": 0.05, "Gd": 0.04}, "lowest_empty_state_shares": {"O": 0.36, "Si": 0.25, "Hf": 0.02, "Gd": 0.37}, "threshold_shift_V": -1.018, "largest_force_left_eV_per_angstrom": 0.172, "dopants": {"Gd": {"effective_coordination_number": 5.38, "oxygen_bond_angstrom": 2.287, "share_of_its_oxygens_on_Si": 0.42, "share_of_its_oxygens_on_Hf": 0.47}}, "Si_O_Si_bridges": 40, "oxygens_on_one_Si": 16, "O_O_bonds": 0}, "HSE06_on_that_structure": {"slab_gap_eV": 4.873}, "structure_from_the_learned_potentials": {"cell_angstrom": [10.5, 10.5, 31.0], "elements": "O Si Si Si O O O Si O O O O O O O Si O O Si Si O O Si O O Si O O Si O Si O Si O Si O O O Si O O O O O Si Si O O O Si O O O O Si O O Si O O O O O Si O Si O Si Si Si O O O O Hf O O O Hf Hf O Hf O Hf Hf O O Hf O O O O Hf O O O O Hf Hf O O O Hf O O Hf O O O O Hf O Hf Hf O O Hf Hf Hf O O O O O O O O O Hf O O Hf Hf Hf Hf O O O O Hf O O O O O Gd O O O O O Gd O O O Gd Gd Gd O O Gd Gd O O O Gd O O O O Gd Gd Gd Gd", "tags": "000101011001010100111011011100010111100000010000100101010111101011000101121212111112222212121112122222221121222112121211212212111121221211222111111111111111111111111111111111", "positions_angstrom": [[7.743, 0.365, 5.742], [9.655, 6.299, 8.361], [7.18, 1.645, 6.617], [8.67, 5.988, 11.255], [1.966, 5.513, 5.944], [2.714, 3.89, 9.896], [10.245, 7.582, 7.576], [2.704, 9.243, 10.485], [2.132, 7.837, 11.116], [6.762, 8.245, 5.548], [7.498, 1.3, 8.195], [9.469, 2.542, 9.393], [8.402, 5.485, 7.71], [4.177, 7.574, 12.763], [0.429, 5.288, 8.283], [9.178, 4.858, 15.632], [3.124, 0.401, 6.969], [3.268, 7.054, 7.707], [4.157, 8.682, 17.321], [3.287, 3.956, 11.403], [7.065, 5.71, 11.475], [9.973, 4.476, 5.991], [6.017, 4.907, 10.559], [7.47, 8.452, 15.443], [5.882, 6.712, 7.535], [2.686, 6.974, 12.43], [9.185, 7.042, 12.334], [9.79, 10.359, 10.089], [1.796, 0.036, 7.839], [5.55, 1.588, 6.418], [4.544, 6.226, 8.293], [4.321, 9.202, 10.725], [3.195, 3.532, 8.385], [9.078, 6.794, 9.828], [1.742, 1.331, 12.266], [9.56, 3.938, 16.895], [1.292, 1.095, 13.804], [1.057, 1.199, 8.733], [6.973, 10.341, 8.744], [4.412, 6.795, 5.408], [4.245, 4.676, 7.911], [9.366, 8.758, 5.557], [4.045, 2.17, 8.494], [4.975, 3.864, 11.363], [7.913, 9.271, 6.137], [8.308, 4.665, 6.313], [7.144, 5.593, 5.51], [2.264, 9.379, 8.884], [6.736, 1.817, 13.675], [2.872, 6.86, 6.129], [5.365, 10.351, 8.386], [5.044, 6.027, 9.848], [7.734, 9.245, 7.786], [7.015, 10.384, 10.334], [6.051, 6.814, 5.923], [0.436, 1.84, 11.406], [7.751, 3.126, 6.287], [8.437, 3.27, 10.392], [7.994, 2.242, 11.544], [5.215, 10.134, 13.042], [8.888, 9.994, 13.195], [1.903, 3.441, 7.373], [9.288, 4.511, 11.053], [0.908, 4.65, 6.85], [2.843, 5.346, 12.077], [5.139, 8.748, 12.119], [0.64, 10.018, 6.868], [0.274, 8.526, 6.376], [4.538, 0.976, 7.536], [10.417, 1.294, 9.884], [1.712, 7.989, 5.738], [7.008, 3.863, 9.744], [8.844, 7.545, 21.676], [2.171, 5.707, 23.77], [10.094, 2.054, 21.455], [10.144, 2.212, 23.564], [0.744, 5.815, 19.939], [2.172, 9.208, 23.773], [4.58, 2.208, 21.428], [2.109, 7.393, 19.827], [3.548, 0.254, 20.981], [10.042, 5.863, 21.477], [6.028, 5.81, 19.829], [3.637, 9.206, 25.171], [6.302, 0.463, 24.069], [7.417, 2.214, 23.771], [4.889, 5.712, 23.586], [6.302, 7.461, 24.069], [0.768, 2.102, 19.765], [4.932, 0.46, 25.543], [6.211, 9.148, 20.089], [7.748, 3.963, 25.587], [10.12, 9.267, 21.456], [3.504, 3.98, 21.722], [0.474, 3.938, 21.865], [7.414, 9.213, 23.774], [5.306, 1.804, 15.938], [3.637, 2.206, 25.171], [8.894, 2.211, 25.151], [10.186, 7.462, 25.518], [7.746, 0.464, 25.586], [10.142, 5.711, 23.564], [3.636, 5.706, 25.168], [4.889, 9.212, 23.587], [0.866, 7.528, 21.854], [2.121, 0.616, 19.447], [2.489, 7.456, 25.587], [8.83, 0.455, 21.725], [2.489, 3.956, 25.586], [4.932, 7.458, 25.544], [1.057, 0.457, 24.052], [3.455, 2.346, 19.638], [6.826, 7.114, 16.711], [1.057, 3.956, 24.049], [7.447, 0.649, 18.341], [2.489, 0.456, 25.592], [4.636, 5.746, 21.354], [8.894, 5.71, 25.151], [7.048, 3.933, 19.851], [3.541, 7.594, 21.434], [10.188, 3.958, 25.519], [5.972, 0.453, 21.983], [10.185, 0.461, 25.519], [4.932, 3.96, 25.545], [6.063, 7.374, 21.937], [4.89, 2.213, 23.588], [8.803, 9.263, 19.873], [7.981, 7.423, 18.238], [4.748, 9.19, 21.475], [0.991, 9.325, 19.857], [2.172, 2.205, 23.773], [7.407, 7.378, 20.269], [1.056, 7.458, 24.049], [8.893, 9.211, 25.151], [7.378, 0.369, 20.295], [7.416, 5.712, 23.772], [3.54, 8.683, 18.841], [3.326, 5.747, 19.742], [7.747, 7.461, 25.586], [6.302, 3.962, 24.07], [10.142, 9.211, 23.564], [5.334, 9.773, 17.04], [0.853, 0.484, 21.929], [7.564, 5.452, 15.863], [2.246, 0.019, 11.425], [1.594, 7.141, 15.873], [2.987, 8.864, 16.169], [6.787, 3.411, 17.911], [6.042, 3.94, 21.767], [1.731, 7.126, 13.691], [8.264, 1.42, 15.714], [2.045, 4.013, 20.116], [6.005, 2.036, 20.036], [0.234, 0.416, 17.602], [6.629, 8.28, 11.906], [8.552, 9.055, 11.241], [9.041, 1.733, 13.528], [9.313, 8.105, 14.28], [2.926, 0.741, 17.662], [8.888, 3.85, 14.375], [5.934, 1.402, 11.8], [5.153, 1.39, 17.99], [0.245, 8.875, 15.74], [10.066, 6.185, 15.403], [8.599, 2.519, 20.111], [9.118, 1.963, 17.768], [1.162, 7.435, 17.979], [4.859, 7.215, 16.966], [2.921, 2.533, 12.156], [8.441, 5.355, 20.397], [10.008, 8.857, 18.021], [1.664, 0.124, 15.934], [6.377, 0.033, 15.076], [6.882, 3.186, 15.607]]}, "structure_after_r2SCAN": {"cell_angstrom": [10.5, 10.5, 31.0], "elements": "O Si Si Si O O O Si O O O O O O O Si O O Si Si O O Si O O Si O O Si O Si O Si O Si O O O Si O O O O O Si Si O O O Si O O O O Si O O Si O O O O O Si O Si O Si Si Si O O O O Hf O O O Hf Hf O Hf O Hf Hf O O Hf O O O O Hf O O O O Hf Hf O O O Hf O O Hf O O O O Hf O Hf Hf O O Hf Hf Hf O O O O O O O O O Hf O O Hf Hf Hf Hf O O O O Hf O O O O O Gd O O O O O Gd O O O Gd Gd Gd O O Gd Gd O O O Gd O O O O Gd Gd Gd Gd", "tags": "000101011001010100111011011100010111100000010000100101010111101011000101121212111112222212121112122222221121222112121211212212111121221211222111111111111111111111111111111111", "positions_angstrom": [[7.743, 0.365, 5.742], [9.655, 6.299, 8.361], [7.18, 1.645, 6.617], [8.657, 5.892, 11.196], [1.966, 5.513, 5.944], [2.691, 3.892, 9.88], [10.245, 7.582, 7.576], [2.729, 9.198, 10.442], [2.132, 7.776, 10.994], [6.762, 8.245, 5.548], [7.498, 1.3, 8.195], [9.46, 2.536, 9.277], [8.402, 5.485, 7.71], [4.134, 7.511, 12.688], [0.429, 5.288, 8.283], [9.309, 4.639, 15.536], [3.124, 0.401, 6.969], [3.268, 7.054, 7.707], [4.299, 8.272, 17.123], [3.267, 3.929, 11.382], [7.073, 5.575, 11.486], [9.973, 4.476, 5.991], [5.999, 4.869, 10.526], [7.8, 8.199, 15.391], [5.882, 6.712, 7.535], [2.635, 6.946, 12.336], [9.247, 6.898, 12.253], [9.712, 10.361, 9.99], [1.796, 0.036, 7.839], [5.55, 1.588, 6.418], [4.544, 6.226, 8.293], [4.337, 9.13, 10.658], [3.195, 3.532, 8.385], [9.028, 6.772, 9.796], [1.742, 1.284, 12.183], [9.654, 3.654, 16.766], [1.257, 1.013, 13.695], [1.057, 1.199, 8.733], [6.973, 10.341, 8.744], [4.412, 6.795, 5.408], [4.245, 4.676, 7.911], [9.366, 8.758, 5.557], [4.045, 2.17, 8.494], [4.947, 3.843, 11.326], [7.913, 9.271, 6.137], [8.308, 4.665, 6.313], [7.144, 5.593, 5.51], [2.264, 9.379, 8.884], [6.879, 1.646, 13.59], [2.872, 6.86, 6.129], [5.365, 10.351, 8.386], [5.038, 6.021, 9.846], [7.734, 9.245, 7.786], [6.988, 10.343, 10.33], [6.051, 6.814, 5.923], [0.426, 1.787, 11.329], [7.751, 3.126, 6.287], [8.398, 3.23, 10.274], [7.988, 2.192, 11.415], [5.314, 9.978, 12.973], [8.901, 9.822, 13.135], [1.903, 3.441, 7.373], [9.291, 4.446, 10.92], [0.908, 4.65, 6.85], [2.809, 5.304, 12.078], [5.157, 8.634, 12.029], [0.64, 10.018, 6.868], [0.274, 8.526, 6.376], [4.538, 0.976, 7.536], [10.367, 1.284, 9.813], [1.712, 7.989, 5.738], [6.968, 3.855, 9.648], [8.912, 7.15, 21.475], [2.188, 5.305, 23.563], [10.149, 1.658, 21.282], [10.161, 1.81, 23.356], [0.795, 5.468, 19.747], [2.188, 8.806, 23.566], [4.627, 1.784, 21.241], [2.195, 7.0, 19.647], [3.606, -0.186, 20.781], [10.102, 5.472, 21.286], [6.083, 5.403, 19.68], [3.654, 8.804, 24.963], [6.318, 0.061, 23.861], [7.434, 1.812, 23.564], [4.906, 5.31, 23.379], [6.318, 7.059, 23.862], [0.778, 1.68, 19.564], [4.949, 0.058, 25.336], [6.29, 8.752, 19.906], [7.764, 3.561, 25.38], [10.192, 8.862, 21.269], [3.573, 3.57, 21.502], [0.533, 3.542, 21.664], [7.431, 8.811, 23.566], [5.475, 1.434, 15.812], [3.654, 1.804, 24.963], [8.911, 1.809, 24.944], [10.203, 7.06, 25.311], [7.763, 0.062, 25.379], [10.159, 5.308, 23.356], [3.653, 5.304, 24.961], [4.906, 8.81, 23.38], [0.918, 7.129, 21.679], [2.166, 0.208, 19.264], [2.506, 7.054, 25.38], [8.9, 0.057, 21.551], [2.506, 3.554, 25.379], [4.949, 7.056, 25.336], [1.074, 0.054, 23.844], [3.491, 1.895, 19.48], [6.927, 6.902, 16.549], [1.074, 3.554, 23.841], [7.592, 0.274, 18.194], [2.506, 0.054, 25.384], [4.68, 5.345, 21.166], [8.911, 5.308, 24.944], [7.106, 3.546, 19.737], [3.604, 7.192, 21.231], [10.204, 3.556, 25.312], [6.018, 0.038, 21.788], [10.201, 0.059, 25.312], [4.949, 3.558, 25.338], [6.104, 6.984, 21.748], [4.907, 1.811, 23.38], [8.881, 8.889, 19.718], [8.025, 7.039, 18.117], [4.812, 8.781, 21.282], [1.08, 8.904, 19.683], [2.189, 1.803, 23.566], [7.457, 6.961, 20.112], [1.073, 7.055, 23.842], [8.91, 8.809, 24.944], [7.46, -0.048, 20.142], [7.433, 5.31, 23.564], [3.654, 8.238, 18.628], [3.399, 5.356, 19.542], [7.764, 7.059, 25.378], [6.318, 3.56, 23.862], [10.159, 8.809, 23.356], [5.573, 9.266, 16.884], [0.908, 0.089, 21.726], [7.715, 5.253, 15.768], [2.289, -0.021, 11.378], [1.854, 6.774, 15.756], [3.184, 8.554, 15.946], [6.896, 3.043, 17.813], [6.088, 3.544, 21.61], [1.607, 7.159, 13.526], [8.465, 1.185, 15.583], [2.091, 3.615, 19.893], [6.079, 1.641, 19.893], [0.414, 0.06, 17.5], [6.605, 8.089, 11.727], [8.543, 8.943, 11.167], [9.193, 1.611, 13.38], [9.634, 7.896, 14.152], [3.081, 0.29, 17.529], [9.032, 3.674, 14.247], [5.922, 1.336, 11.776], [5.273, 0.939, 17.856], [0.496, 8.585, 15.683], [10.254, 5.921, 15.313], [8.653, 2.168, 20.005], [9.297, 1.649, 17.709], [1.282, 7.046, 17.799], [4.924, 6.778, 16.704], [2.897, 2.503, 12.116], [8.496, 4.966, 20.237], [10.089, 8.473, 17.833], [1.821, -0.162, 15.775], [6.696, -0.259, 14.931], [7.02, 2.939, 15.56]]}, "run_times": ["melt and quench of 2 cells with the learned potential PET-MAD, 64 runs (174 atoms): 2,160 to 6,438 s each on 4 vCPUs (AMD EPYC, Intel Xeon).", "r²SCAN relaxation in VASP, 128 runs (174 atoms): 1,332 to 7,507 s each on 16 vCPUs (AMD EPYC, Intel Xeon).", "HSE06 single point in VASP, 4 runs (174 atoms): 1,498 to 1,744 s each on 16 vCPUs (AMD EPYC)."]}